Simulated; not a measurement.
{"formula": "Ba2LaSbO6", "space_group": "Pn-3", "property": "elastic stiffness", "method": {"name": "r²SCAN, from the stresses under small strains with the atoms relaxed, at 0 K", "program": "dft", "known_error": "In our tests of r²SCAN on semiconductors and insulators without moments, the bulk modulus was typically 6% from the measured one (167 crystals), and the shear modulus 4%, mostly too high (57)."}, "notes": ["The values leave out spin–orbit coupling.", "The remaining notes are on the crystal's structure and ground state.", "The gap in r²SCAN is typically 20 to 30% too narrow, by our tests."], "caution": "Some of these results are doubtful; see the notes after them.", "structure": {"origin_choice": 2, "cell": {"a": 8.659}, "sites": [["Ba", "2a", 0.25, 0.25, 0.25], ["Ba", "6d", 0.25, 0.75, 0.75], ["La", "4b", 0, 0, 0], ["Sb", "4c", 0.5, 0.5, 0.5], ["O", "24h", 0.0165, 0.518, 0.7709]], "relaxed_in": "r²SCAN", "starting_structure": "a calculated one from the Materials Project"}, "values": {"bulk_modulus_GPa": null, "shear_modulus_GPa": null, "young_modulus_GPa": null, "poisson_ratio": null, "elastically_stable": null, "elastic_constants_GPa": null, "density_g_per_cm3": 6.46}, "ground_state": {"method": "r²SCAN", "program": "dft", "energy_above_hull_meV_per_atom": 7, "magnetic_order": "none"}, "notes_on_the_results": {"notes": ["A strain of about 1% moves atoms by up to 0.50 Å, and that cell ends about 3 meV per atom below the relaxed crystal. So the crystal is unstable, or only a small barrier keeps it from a lower structure, and there are no reliable elastic constants. Atoms of the site O move furthest, one of them roughly along c, under the strain ε₂ = −1%, ε₅ = +1.5%.", "A linear fit to the stresses all the same gives, in GPa, C₁₁ = 239, C₁₂ = 57.8, C₄₄ = 43.7 (atoms relaxed under strains of about 1%). Hill's mean of those gives a bulk modulus of 118 GPa and a shear modulus of 58.8 GPa. These numbers may be far off, and don't count as results.", "That fit includes the lower structure's stress, so its numbers aren't this crystal's.", "The remaining notes are on the crystal's structure and ground state.", "The crystal lies 7 meV per atom above another structure of this formula, one from the Materials Project in space group R-3."]}, "run_times": {"this_property": ["r²SCAN relaxation in a fixed cell for the elastic constants, 2 runs (40 atoms, 32 k-points): 85 s (7 steps) and 95 s (6 steps) on 16 vCPUs (Intel Xeon)."]}}